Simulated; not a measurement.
{"formula": "Na3FeSiO4(BO3)", "space_group": "P2_1/m", "property": "relaxed structure and formation energy", "method": {"name": "r²SCAN+U (U = 2.5 eV on Fe)", "program": "dft", "known_error": "On oxides and halides with a U in our tests, it missed measured formation enthalpies by 0.03 eV per atom and volumes by 1% on average. Its competing phases and elements may have used any of our builds. Put on one zero, their energies agreed within 0.13 meV per atom in nine of ten, but about one magnetic run in fifty ended in another state."}, "notes": ["A learned potential took the relaxation's first steps, and DFT finished it. No distortion of lower symmetry was looked for, except any that an order of spins or orbitals brings, so the crystal may be unstable against one.", "The hull is built from a list of measured and predicted phases of these elements, in the same method. Most of those were relaxed by a learned potential and then loosely by DFT, which in a few left the potential's cell as it was.", "The energies of the metals with a U, and of O₂, F₂ and Cl₂, each have a shift that is fitted to measured formation enthalpies.", "A label such as Na1 counts that element's sites, in the structure's order.", "Our list of phases has no other structure of this formula, so none was compared.", "Its gap is called direct or indirect in the zone of the magnetic cell, which is twice as large as the crystal's primitive cell and folds its bands.", "In our tests on oxides, the gap in r²SCAN with a U missed measured ones by 0.5 eV on average, and was about as often too wide as too narrow.", "r²SCAN+U can choose the wrong magnetic order, or give one to a crystal that really has none."], "structure": {"cell": {"a": 5.134, "b": 6.702, "c": 8.778, "beta": 92.13}, "sites": [["Na", "2e", 0.2243, 0.25, 0.0885], ["Na", "4f", 0.2603, 0.5121, 0.7318], ["Fe", "2e", 0.7884, 0.25, 0.6602], ["Si", "2e", 0.2774, 0.25, 0.4215], ["B", "2e", 0.7246, 0.25, 0.9327], ["O", "2e", 0.1177, 0.25, 0.5782], ["O", "2e", 0.5293, 0.25, 0.8185], ["O", "2e", 0.5904, 0.25, 0.4744], ["O", "2e", 0.6865, 0.25, 0.0813], ["O", "2e", 0.9651, 0.25, 0.8667], ["O", "4f", 0.2149, 0.0564, 0.3162]], "relaxed_in": "r²SCAN+U (U = 2.5 eV on Fe)", "before_relaxation": {"source": "a calculated one from the Materials Project", "space_group": "P2_1/m", "cell": {"a": 5.277, "b": 6.695, "c": 8.962, "beta": 91.93}, "sites": [["Na", "2e", 0.2326, 0.25, 0.089], ["Na", "4f", 0.2589, 0.509, 0.7333], ["Fe", "2e", 0.788, 0.25, 0.6574], ["Si", "2e", 0.2792, 0.25, 0.4229], ["B", "2e", 0.7302, 0.25, 0.9348], ["O", "2e", 0.1213, 0.25, 0.5776], ["O", "2e", 0.5353, 0.25, 0.8257], ["O", "2e", 0.5863, 0.25, 0.4714], ["O", "2e", 0.6884, 0.25, 0.0822], ["O", "2e", 0.9667, 0.25, 0.8734], ["O", "4f", 0.2147, 0.0549, 0.3171]]}}, "values": {"formation_energy_eV_per_atom": -2.271, "energy_above_hull_meV_per_atom": 41, "band_gap_eV": 0.53, "gap_is_direct": false, "least_direct_gap_eV": 0.57, "density_g_per_cm3": 3.03, "volume_Å3_per_atom": 11.61, "magnetic_order": "antiferromagnetic", "kind_of_order_is_decided_in_this_method": true, "net_moment_μB_per_formula_unit": 0.0, "dimensions_of_bonding": 3, "is_polar": false, "nearest_neighbours_Å": {"B–O": 1.33, "Si–O": 1.62, "Fe–O": 1.86, "Na–O": 2.3}, "neighbours": {"Na1": "6 O (4 at 2.32 to 2.38 and 2 at 2.76 to 2.89 Å)", "Na2": "7 O at 2.30 to 2.76 Å", "Fe": "6 O at 1.86 to 2.06 Å [FeO₆ octahedron, uneven bonds, angles 70 to 105°]", "Si": "4 O (2 at 1.62, 1 at 1.63 and 1 at 1.66 Å) [SiO₄ tetrahedron, angles 106 to 113°]", "B": "3 O (1 at 1.33, 1 at 1.38 and 1 at 1.39 Å)", "O1 and O3": "1 Si at 1.63 to 1.66 Å, 1 Fe at 1.86 to 1.89 Å (Si–O–Fe 137 to 145°) and 2 Na at 2.32 to 2.55 Å", "O2": "1 B at 1.39 Å, 1 Fe at 1.96 Å (B–O–Fe 91°) and 3 Na (2 at 2.34 and 1 at 2.89 Å)", "O4": "1 B at 1.33 Å and 4 Na (2 at 2.30, 1 at 2.38 and 1 at 2.76 Å)", "O5": "1 B at 1.38 Å, 1 Fe at 2.00 Å (B–O–Fe 90°) and 3 Na (1 at 2.32 and 2 at 2.63 Å)", "O6": "1 Si at 1.62 Å, 1 Fe at 2.06 Å (Si–O–Fe 138°) and 3 Na (1 at 2.38, 1 at 2.48 and 1 at 2.76 Å)"}, "shortest_distances_of_other_pairs_Å": {"Na–B": 2.86, "Na–Si": 2.93, "Na–Fe": 3.04, "Na–Na": 3.19, "Fe–Si": 3.3}, "lowest_mixture_of_other_formulas": [{"formula": "Na2SiO3", "space_group": "Cmc2_1", "share_of_atoms": 0.462, "formation_energy_eV_per_atom": -2.629, "structure_is_from": "the Materials Project"}, {"formula": "NaBO2", "space_group": "R-3c", "share_of_atoms": 0.308, "formation_energy_eV_per_atom": -2.509, "structure_is_from": "the Materials Project"}, {"formula": "Fe2O3", "space_group": "R-3c", "share_of_atoms": 0.192, "formation_energy_eV_per_atom": -1.703, "structure_is_from": "the Materials Project"}, {"formula": "O2", "share_of_atoms": 0.038}], "energy_above_that_mixture_meV_per_atom": 41}, "notes_on_the_results": {"notes": ["Through its 6 O, Na1 shares edges with 6 Na, 1 Si and 2 B, and corners with 2 Na (Na–O–Na 177°) and 4 Fe. Through its 7 O, Na2 shares faces with 1 Na and 1 Fe, edges with 4 Na, 1 Fe and 1 Si, and corners with 2 Na, 1 Fe, 2 Si and 3 B. Through its 6 O, Fe shares faces with 2 Na, edges with 2 Na and 1 B, and corners with 6 Na and 4 Si. Through its 4 O, Si shares edges with 3 Na, and corners with 4 Na and 4 Fe. Through its 3 O, B shares edges with 2 Na and 1 Fe, and corners with 6 Na.", "The formation energy is relative to bcc Na, Fe's fitted energy, diamond Si, α-rhombohedral B and O₂'s fitted energy.", "Occupations of the d shells' natural orbitals, out of 1 for each spin, with U = 2.5 eV on Fe: Fe, majority 1.00 × 3, 0.99, 0.81 and minority 0.32, 0.28, 0.12, 0.11 × 2."]}, "run_times": {"relaxation_and_ground_state": ["The learned potential PET-OMat, first guess at the structure, which DFT may not use (26 atoms): 14 s on 4 vCPUs (Intel Xeon).", "r²SCAN+U single point, 22 runs: from 8 s (26 atoms, 36 k-points, spin-polarised) to 99 s (52 atoms, 72 k-points, spin-polarised) on 16 vCPUs, summing to 9.4 min.", "r²SCAN+U search for the lowest filling of the orbitals (26 atoms, 12 k-points, spin-polarised, light settings): 34 s on 4 vCPUs (AMD EPYC).", "r²SCAN+U relaxation (26 atoms, 120 k-points, spin-polarised, 13 steps): 87 s on 16 vCPUs (Intel Xeon).", "r²SCAN+U single point with band energies, 3 runs (52 atoms, 72 k-points, spin-polarised): from 2.8 min (bands at 75 k-points) to 4.3 min (bands at 141 k-points) on 16 vCPUs (Intel Xeon), summing to 11 min.", "Together these used 5.8 vCPU-hours."]}}